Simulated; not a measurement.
{"formula": "OsAs2", "space_group": "Pnnm", "property": "band gap", "method": {"name": "HSE06, without phonons or spin–orbit coupling, but for the values that name the coupling", "program": "dft"}, "notes": ["HSE06's band edges were sought on its k-mesh, at points where the ground state's bands lie at or near their edges, and where its own levels pointed to a narrower gap. So a place that symmetry doesn't fix is usually taken from those bands, and is only rough.", "The change that spin–orbit coupling makes to the gap is from HSE06 made self-consistent with it.", "Coordinates of k are in the reciprocal axes of the conventional cell."], "values": {"band_gap_eV": 1.27, "gap_type": "indirect", "valence_top_at": "near k = (0, 0.37, 0.19)", "conduction_bottom_at": "near k = (0, 0, 0.21)", "least_direct_gap_eV": 1.6, "least_direct_gap_at": "near k = (0.01, 0.25, 0.22)", "band_gap_with_spin_orbit_eV": 1.21, "least_direct_gap_with_spin_orbit_eV": 1.5}, "measured": ["The measured optical gap is 0.9 eV, at 300 K, by optical reflection, on a polycrystal, taken here to be of the form with space group Pnnm (quoted by Strehlow and Cook, Journal of Physical and Chemical Reference Data, 1973).", "A measured optical gap includes the effect of vibrations, which usually narrow it, by as much as 1 eV in the widest gaps. The exciton's binding lowers it too, and only some calculations include that. It can lie above a calculated one where the gap is indirect or forbidden, or where it is read from a Tauc plot, which depends on the kind of transition that is assumed.", "Measured: optical gap 0.9 eV (298 K, diffuse reflectance)."], "structure": {"cell": {"a": 5.42, "b": 6.208, "c": 3.041}, "sites": [["Os", "2a", 0, 0, 0], ["As", "4g", 0.171, 0.3664, 0]], "relaxed_in": "r²SCAN", "starting_structure": "a measured one from the Crystallography Open Database"}, "ground_state": {"method": "r²SCAN", "program": "dft", "energy_above_hull_meV_per_atom": 0, "band_gap_eV": 0.8, "band_gap_with_spin_orbit_eV": 0.77, "magnetic_order": "none"}, "notes_on_the_results": {"on_the_method": {"known_error": "In our tests on 13 compounds of Ru, Rh or Os without moments, to which it gave under 2.3 eV, HSE06's gap was always wider than the measured one, by 0.35 eV on average."}}, "run_times": {"this_property": ["HSE06 single point with band energies, 2 runs (6 atoms): 10 s (32 k-points, bands at 3 k-points) and 19 s (180 k-points, bands at 9 k-points) on 16 vCPUs (AMD EPYC).", "HSE06+SOC single point with band energies (6 atoms, 32 k-points, bands at 3 k-points): 58 s on 16 vCPUs (AMD EPYC).", "Together these used 23 vCPU-minutes."]}}